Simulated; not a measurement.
{"film": "amorphous InGaZnO₄ (cooled at 3 K/ps)", "defect": "one added H", "method": "Plane-wave PAW DFT in VASP 6.6.1, with the potentials In_d, Ga_d_GW, Zn, O and H, at 450 eV, in a periodic amorphous cell of about 72 metal atoms, made self-consistent at the one k-point (¼, ¼, ¼). Each run begins with a rough one in PBEsol, which in a charged cell gives a BRMIX warning, as it starts from neutral atoms. Every run is a single point at a structure that r²SCAN relaxed in our DFT code, in a cell that a learned potential had quenched. A defect's structure is a minimum from a search about one site. It needn't be the lowest there, nor its charge the stable one. The cell has one defect for about 100 O, and a uniform background cancels any charge. Its O are matched to the perfect film's by the least movement, which also names any vacant site, and a distance from the defect is from the nearest of that site and its H. r²SCAN and LAK are meta-GGAs, and HSE06 is a screened hybrid. A quadrupole coupling, as NMR sees it, is C_Q = eQV_zz/h, where V_zz is the largest principal value in size of the electric field gradient at the nucleus, with the atoms at rest and no spin. η is that tensor's asymmetry, from 0 to 1, and near 1 the sign of C_Q means little. Q is 2.85783 for ²H, −25.58 for ¹⁷O, 772 for ¹¹⁵In, 107 for ⁷¹Ga and 122 for ⁶⁷Zn, in mb (Pyykkö, Mol. Phys. 116, 1328, 2018), the last good to 8%. The cores are frozen, so their polarisation is left out. The atoms described are any H, any hydroxyl's O, the nearest metal to any H on metal and, where electrons are trapped, the nearby metal or pair of metals whose spheres gain most s electrons in r²SCAN. Beside an H, those must also match the metals that hold the electrons in our DFT code. If that leaves no O or no metal, the most changed one is added, which is that within 4 Å whose 1s level the defect moves most, up or down. In, Ga and Zn count as bonded to O within 2.65, 2.35 and 2.5 Å, and to H within 2.45, 2.2 and 2.25, and H to O within 1.3.", "film's_making": "The film is modelled by 8 cubic, periodic and stoichiometric cells of 168 atoms, with no surface and no hydrogen of their own. A learned potential cooled each from a melt, at 3 K/ps from 1,900 to 700 K, at no pressure. r²SCAN relaxed the cells to zero pressure, though a cube keeps a shear stress of about 1 GPa, and aged them: it put a vacancy (neutral, and +2) or a proton at each O, or a hydride beside each metal atom, relaxed, undid that and relaxed again, and kept any form that was over 0.04 eV lower with no O–O or metal–metal bond. A wider search can still find lower ones. A sputtered or ALD film isn't made so, and its structure may differ.", "known_errors": "Against PySCF's r²SCAN with all electrons in 11 small molecules, the gradients at In, Ga and Zn were on average 10 to 12% too small with the usual potentials, and 2 to 4% with semicore ones, which free the next s and p shells. With either they were about 4% too small at O, and 3% too large at H. In four cells of amorphous InGaZnO₄, semicore potentials raised In's by 10%, Ga's by 9% and Zn's by 4%. No value here is corrected for that. In five defects' cells with the usual potentials, a cutoff of 600 eV or four k-points moved an element's in r²SCAN by under 1% on average. No larger cell was tried, and no second code has repeated a film.", "lab_check": "Against seven measured couplings of Zn, Ga and O in crystalline oxides and hydroxides, r²SCAN's median miss was 20%, which misses our bar of 15%, LAK's 20% and HSE06's 18%. r²SCAN's were 20 to 26% too small at three Ga, 43% at the one Zn, and up to 17% too large at three O. With semicore potentials, which we tried afterwards, its median miss was 18%. We found none at In or H, or in a film.", "series": "Quadrupole couplings: added H atoms in amorphous InGaZnO₄ (cooled at 3 K/ps)", "cell": {"name": "cell 7, site 105", "atoms_with_no_defect": "In24 Ga24 Zn24 O96", "side_Å": 12.9, "film's_density_g/cm³": 5.88}, "charge": "−1", "hydrogen_is": "H on metal", "atoms_within_4_Å_of_the_defect_or_described_below,_by_their_numbers_in_this_cell,_xyz_in_Å": "H 168: 0.00 0.00 0.00; Ga 38: 1.37 -0.03 -1.01; Zn 53: -1.22 -1.27 -0.63; O 113: 1.01 1.88 -0.87; O 87: 0.51 -1.84 -1.43; Ga 42: -0.69 2.28 -0.22; O 119: -1.40 -1.34 1.48; O 166: -1.95 1.49 0.86; Ga 40: -1.35 0.43 2.23; O 73: 2.92 -0.28 -0.07; O 89: -2.54 -0.04 -1.57; O 105: 1.70 -1.73 1.88; Ga 32: 0.04 -2.37 2.18; O 139: 0.18 0.82 3.12; O 151: 1.84 -0.12 -2.85; In 11: 2.11 0.09 2.77; O 110: -0.04 3.38 1.17; O 102: -1.63 2.61 -1.85; Zn 54: -3.59 0.75 0.01; Zn 70: 0.74 -3.65 -0.61; O 128: -2.29 -2.91 -1.27; Ga 24: 1.01 -1.85 -3.31; Ga 28: -2.24 1.19 -3.00; O 130: -0.20 -3.82 1.10; O 165: 2.85 1.98 1.99", "about_this_form": ["This form came from a search for H on metal, which usually isn't the lowest at this charge: in r²SCAN a hydroxyl beside a metal–metal bond is often lower."], "nuclei": [{"nucleus": "²H of atom 168", "is": "an H on metal", "neighbours_(and_how_many_O_each_metal_has)": "Ga at 1.70 Å (4 O), Zn at 1.87 Å (4 O); nearest O at 2.30 and 2.39 Å", "C_Q_MHz": {"r²SCAN": 0.04, "LAK": 0.042, "HSE06": 0.041}, "η": {"r²SCAN": 0.68, "LAK": 0.68, "HSE06": 0.69}}, {"nucleus": "¹⁷O of atom 87", "is": "the most changed O within 4 Å", "neighbours_(and_how_many_O_each_metal_has)": "Ga at 1.94 Å (5 O), Zn at 2.00 Å (4 O), Zn at 2.00 Å (4 O), Ga at 2.05 Å (4 O)", "from_the_defect_Å": 2.39, "in_the_perfect_film": "Ga at 1.91 Å (4 O), Zn at 1.95 Å (4 O), Ga at 2.10 Å (5 O), Zn at 2.14 Å (4 O)", "moved_from_there_Å": 0.29, "in_the_perfect_film_in_r²SCAN": {"C_Q_MHz": 3.31, "η": 0.49}, "C_Q_MHz": {"r²SCAN": 1.99, "LAK": 1.86, "HSE06": 2.1}, "η": {"r²SCAN": 0.82, "LAK": 0.84, "HSE06": 0.81}}, {"nucleus": "⁷¹Ga of atom 38", "is": "the nearest metal to an H on metal", "neighbours": "O at 1.83, 1.90, 1.95 and 2.05 Å; H at 1.70 Å; nearest metal Zn at 2.90 Å", "from_the_defect_Å": 1.7, "in_the_perfect_film": "O at 1.79, 1.84, 1.86 and 1.91 Å; nearest metal Ga at 2.88 Å", "moved_from_there_Å": 0.22, "in_the_perfect_film_in_r²SCAN": {"C_Q_MHz": -16.4, "η": 0.79}, "C_Q_MHz": {"r²SCAN": 10.3, "LAK": 10.4, "HSE06": 10.6}, "η": {"r²SCAN": 0.69, "LAK": 0.68, "HSE06": 0.68}}], "other_atoms_within_4_Å": {"columns": "the atom (and its neighbours), its distance from the defect in Å, C_Q in MHz in the perfect film in r²SCAN, the same here in r²SCAN, LAK and HSE06, and η here in r²SCAN", "rows": ["Zn 53 (4 O and 1 H, was 4 O) 1.87 9.7 9.8 10.1 10.2 0.57", "O 113 (InGa2) 2.30 5.74 4.42 4.12 4.63 0.41", "Ga 42 (4 O) 2.39 23.9 30.7 30.9 31.5 0.43", "O 119 (InGa2Zn) 2.44 -0.82 0.74 0.73 0.79 0.50", "O 166 (Ga2Zn) 2.60 4.59 4.55 4.29 4.70 0.47", "Ga 40 (4 O) 2.65 20.3 18.3 18.3 19.0 0.60", "O 73 (In2Ga) 2.93 4.84 4.93 4.59 5.16 0.56", "O 89 (InGaZn2) 2.99 -2.18 -1.94 -1.88 -1.98 0.87", "O 105 (In2Ga) 3.07 5.17 5.36 4.98 5.61 0.32", "Ga 32 (4 O) 3.21 18.1 18.1 18.2 18.8 0.27", "O 139 (InGaZn) 3.23 5.62 5.63 5.24 5.83 0.55", "O 151 (InGa2Zn) 3.39 2.06 -2.19 -2.04 -2.31 0.65", "In 11 (5 O) 3.48 150 171 168 180 0.50", "O 110 (InGa2) 3.58 6.28 5.92 5.57 6.12 0.59", "O 102 (In2Ga2) 3.59 -3.96 -3.67 -3.56 -3.75 0.39", "Zn 54 (4 O) 3.67 24.6 24.5 24.9 25.0 0.72", "Zn 70 (4 O) 3.77 -20.0 15.2 15.3 15.3 0.89", "O 128 (InGaZn2) 3.91 -2.88 -2.89 -2.83 -2.96 0.89", "Ga 24 (5 O) 3.92 -7.3 7.6 7.7 8.0 0.73", "Ga 28 (5 O) 3.92 -22.9 -22.5 -22.6 -23.5 0.55", "O 130 (Ga2Zn) 3.98 4.77 4.79 4.40 5.00 0.10", "O 165 (In3Ga) 4.00 -2.72 -2.66 -2.52 -2.74 0.15"]}, "run_times": ["r²SCAN ground state, with core levels and field gradients, in VASP, 2 runs (168 to 169 atoms): 938 to 1,044 s each on 16 vCPUs (AMD EPYC, Intel Xeon).", "LAK ground state, with core levels and field gradients, in VASP (169 atoms): 989 s on 16 vCPUs (AMD EPYC).", "HSE06 ground state, with core levels and field gradients, in VASP (169 atoms): 4,295 s on 16 vCPUs (AMD EPYC)."]}